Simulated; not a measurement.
{"formula": "Ca3In2Sb4", "space_group": "Pnnm", "property": "Bader charges", "method": {"name": "r²SCAN+rVV10, with Bader's analysis of the density", "program": "our DFT code", "known_error": "In our tests on over 100 crystals, our DFT code's and VASP's mean charges of an element differed by 0.01 e in the median, and by about 0.3 e at most, in perchlorates, where our DFT code's match a calculation with all the electrons."}, "notes": ["Sites are numbered by element in the order of the structure's list, and are given only where an element's atoms differ by 0.05 e or more.", "A Bader charge is not an oxidation state: in a salt it's usually smaller, and in an alloy it also counts how the atoms share the space.", "Our own script averages the atoms' charges, and gives any maximum of the density on a bond between two like atoms of a non-metal or metalloid to those atoms.", "The values leave out spin–orbit coupling.", "The remaining notes are on the crystal's structure and ground state.", "The ground state's two gaps alone don't show whether spin–orbit coupling has inverted the bands.", "With spin–orbit coupling a gap in r²SCAN+rVV10 is usually too narrow, unless the bands are inverted, so it needn't be nearer the real one than the gap without."], "caution": "The crystal's structure or ground state is in some doubt; see the notes after the results.", "structure": {"cell": {"a": 6.951, "b": 17.062, "c": 4.649}, "sites": [["Ca", "2a", 0, 0, 0], ["Ca", "4g", 0.2825, 0.1939, 0], ["In", "4g", 0.1443, 0.41, 0], ["Sb", "4g", 0.2207, 0.8251, 0], ["Sb", "4g", 0.2601, 0.5711, 0]], "relaxed_in": "r²SCAN+rVV10", "starting_structure": "a calculated one from the Alexandria database"}, "values": {"mean_charges_e": {"Ca": 1.42, "In": 0.44, "Sb": -1.28}, "charges_of_unlike_sites_e": {"Sb1": -1.33, "Sb2": -1.24}, "mean_basin_volumes_Å3": {"Ca": 15.3, "In": 25.6, "Sb": 44.6}}, "ground_state": {"method": "r²SCAN+rVV10", "program": "our DFT code", "energy_above_hull_meV_per_atom": 4, "magnetic_order": "none"}, "notes_on_the_results": {"notes": ["The remaining notes are on the crystal's structure and ground state.", "In r²SCAN+rVV10, a gap as narrow as this crystal's is often half the real one, or less."]}, "run_times": {"this_property": ["Our DFT code, r²SCAN+rVV10 single point with Bader charges (18 atoms, 80 k-points): 40 s on 16 vCPUs (Intel Xeon)."]}}